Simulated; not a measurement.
{"material": "amorphous Hf₅₂Y₃₇Ti₁₁ oxide", "family": "amorphous high-κ oxides", "design": {"base": "Hf", "second": "Ti", "second_percent": 11, "third": "Y", "third_percent": 37, "fourth": null, "fourth_percent": 0, "nitrogen": 0}, "nominal_atomic_percent": {"Hf": 18.47, "O": 64.48, "Ti": 3.91, "Y": 13.14}, "method": "One cell of this glass, which learned potentials quenched from the melt and DFT then relaxed. One cell's values scatter about the glass's. Springs kept the hot anions from pairing. So fast a quench leaves more disorder than a real glass has, and the composition may really crystallise or unmix. VASP then calculated the cells in r²SCAN+rVV10 at one k-point, without spin. A cell counts as relaxed if no force is over 0.15 eV/Å. A learned potential proposes how the ions follow a strain or a field, and directions in which it slides are pinned. That can leave one cell's modulus a fifth too high. The moduli are Voigt's averages, an upper bound. Neighbours are counted within 1.32 times the cation's usual distance to its three nearest anions, and their means are over the cations. The mean bond length averages each kind of bond's median. The formation energy is from the elements' crystals and molecules, whose runs had their own cutoff and k-meshes, with no correction. The electrons' responses are plain r²SCAN's. The spectrum is of independent electrons on a finer mesh, with the empty bands raised by HSE06's shift. Tauc's line is fitted where α is 30,000 to 200,000 per cm, and no gap is given where it ends well below the cells' lowest transitions. The index is at 633 nm, from ε∞ in a finite field, with that spectrum's dispersion.", "check_against_measurements": {"summary": "Against measurements on dense films and bulk glasses of oxides and oxynitrides, this method's mean error, and its root-mean-square error in a change, were: density 1% low and 5% (45 cases); Young's modulus 18% low and 21% (29 cases); index 1% high and 3% (34 cases); dielectric constant κ 3% low and 37% (76 cases); Tauc gap 13% low and 23% (31 cases, and 1 with no value). Over amorphous materials of all sorts, they were 1% high and 2% for 50 bond lengths, and 1% high and 13% for 53 coordination numbers. No formation energy or thermal conductivity was compared.", "properties": {"density": {"bar": "met", "least_change_taken_as_resolved": "12%"}, "Young's modulus": {"bar": "missed, with an error in a change of 21% (23% among films), against a bar of 11% and 64% for predicting no change", "least_change_taken_as_resolved": "26%"}, "refractive index": {"bar": "missed, with an error in a change of 4.1% among films, against a bar of 3.5% and 19% for predicting no change", "least_change_taken_as_resolved": "7%"}, "dielectric constant κ": {"bar": "missed, with an error in a change of 37% (45% among films), against a bar of 15% and 90% for predicting no change", "least_change_taken_as_resolved": "57%"}, "Tauc gap": {"bar": "missed, with an error in a change of 23%, against a bar of 9% and 39% for predicting no change", "least_change_taken_as_resolved": "26%"}, "mean bond length": {"bar": "missed, with an error in a change of 2.7% among films, against a bar of 2% and 22% for predicting no change", "least_change_taken_as_resolved": "4%"}, "mean coordination number": {"bar": "missed, with an error in a change of 13% (15% among films), against a bar of 10% and 69% for predicting no change", "least_change_taken_as_resolved": "17%"}}}, "atoms_in_the_cell": {"Hf": 18, "O": 62, "Ti": 4, "Y": 12}, "density_g_per_cm3": 7.516, "youngs_modulus_gpa": 149.503, "mean_coordination": 6.324, "mean_bond_length_angstrom": 2.162, "formation_energy_ev_per_atom": -3.764, "static_dielectric_constant": 20.813, "refractive_index": 2.1, "tauc_gap_ev": 4.222, "bulk_modulus_gpa": 114.041, "shear_modulus_gpa": 58.331, "electronic_dielectric_constant": 4.273, "hse06_gap_between_levels_at_gamma_ev": 4.655, "failures": [], "structure_from_the_learned_potential": {"cubic_cell_side_angstrom": 10.664, "positions_angstrom": {"Hf": [[3.685, 6.277, 3.762], [5.229, 8.352, 1.335], [3.586, 6.37, 9.895], [1.852, 8.381, 1.926], [1.097, 2.438, 8.604], [9.746, 5.563, 7.246], [9.298, 5.829, 2.017], [7.421, 9.795, 6.256], [1.122, 0.36, 5.028], [3.812, 4.452, 6.62], [0.092, 7.368, 9.706], [6.067, 0.758, 1.877], [3.059, 10.031, 9.889], [0.672, 4.082, 4.733], [6.074, 4.255, 2.328], [10.333, 7.967, 4.818], [3.487, 2.395, 3.605], [7.421, 7.423, 9.647]], "O": [[9.881, 4.621, 0.513], [0.294, 1.178, 6.746], [1.911, 2.352, 5.04], [6.633, 4.156, 0.454], [4.441, 0.914, 9.139], [1.903, 0.622, 8.629], [4.488, 2.702, 5.506], [0.082, 7.633, 1.176], [5.551, 6.464, 2.818], [3.747, 8.36, 2.821], [6.216, 9.441, 2.723], [4.289, 4.315, 3.337], [0.522, 6.885, 7.715], [0.181, 4.943, 3.001], [7.068, 3.079, 5.991], [8.081, 5.578, 6.142], [8.302, 3.911, 8.202], [2.346, 6.358, 2.315], [6.084, 8.452, 5.4], [7.87, 0.741, 4.993], [2.228, 0.646, 3.168], [5.679, 0.368, 6.311], [5.331, 3.668, 7.993], [6.901, 9.166, 0.151], [8.233, 0.292, 7.715], [3.897, 8.918, 8.35], [0.406, 9.302, 6.26], [3.244, 8.146, 0.304], [3.712, 4.683, 0.157], [4.651, 10.278, 0.693], [6.881, 2.481, 3.215], [6.522, 6.097, 8.332], [5.45, 5.51, 5.897], [3.521, 6.11, 7.89], [3.573, 7.564, 5.415], [1.319, 8.883, 9.116], [9.893, 1.848, 9.108], [8.092, 0.434, 2.073], [1.591, 6.076, 10.097], [1.66, 10.284, 0.825], [0.11, 3.852, 6.99], [10.59, 6.05, 5.351], [9.089, 6.388, 9.009], [9.308, 8.917, 9.819], [8.082, 6.985, 0.855], [10.086, 10.557, 3.914], [7.811, 5.045, 3.059], [6.81, 1.559, 10.623], [4.954, 0.905, 3.723], [10.289, 1.708, 1.873], [2.786, 3.162, 7.798], [8.625, 8.3, 5.78], [4.748, 2.399, 1.665], [1.966, 3.013, 2.454], [9.815, 2.667, 4.545], [9.029, 7.574, 3.277], [6.837, 8.74, 8.047], [2.537, 4.999, 5.128], [2.846, 10.307, 5.84], [5.483, 7.035, 10.434], [1.59, 2.523, 10.585], [1.214, 8.698, 3.773]], "Ti": [[1.339, 1.41, 1.577], [6.79, 4.608, 7.284], [9.098, 1.292, 3.394], [6.271, 1.855, 4.987]], "Y": [[3.742, 1.211, 7.094], [8.515, 3.127, 10.337], [2.167, 8.208, 7.048], [9.02, 2.247, 6.722], [7.235, 6.746, 4.484], [6.43, 10.609, 9.235], [10.377, 10.31, 8.335], [5.226, 7.451, 7.157], [4.887, 2.965, 10.159], [8.748, 9.05, 1.444], [1.494, 4.602, 1.09], [4.445, 9.545, 4.453]]}}, "structure_relaxed_by_dft": {"cubic_cell_side_angstrom": 10.647, "positions_angstrom": {"Hf": [[3.67, 6.273, 3.756], [5.24, 8.301, 1.329], [3.567, 6.344, 9.894], [1.854, 8.369, 1.928], [1.099, 2.435, 8.579], [9.743, 5.578, 7.22], [9.27, 5.825, 2.02], [7.41, 9.766, 6.246], [1.102, 0.389, 5.019], [3.831, 4.438, 6.613], [0.092, 7.359, 9.71], [6.029, 0.757, 1.856], [3.062, 10.008, 9.873], [0.691, 4.082, 4.754], [6.029, 4.276, 2.289], [10.304, 8.011, 4.787], [3.497, 2.396, 3.603], [7.43, 7.424, 9.616]], "O": [[9.859, 4.611, 0.521], [0.319, 1.199, 6.764], [1.928, 2.354, 5.053], [6.607, 4.157, 0.418], [4.43, 0.917, 9.128], [1.905, 0.623, 8.632], [4.487, 2.696, 5.495], [0.066, 7.609, 1.204], [5.521, 6.455, 2.745], [3.748, 8.345, 2.809], [6.241, 9.404, 2.697], [4.278, 4.318, 3.342], [0.553, 6.854, 7.746], [0.155, 4.938, 3.026], [7.05, 3.038, 6.012], [8.11, 5.512, 6.073], [8.319, 3.931, 8.173], [2.332, 6.343, 2.312], [6.076, 8.436, 5.378], [7.867, 0.719, 4.97], [2.218, 0.645, 3.178], [5.663, 0.345, 6.274], [5.33, 3.702, 7.987], [6.88, 9.16, 0.139], [8.223, 0.31, 7.697], [3.886, 8.933, 8.311], [0.371, 9.312, 6.269], [3.247, 8.123, 0.308], [3.722, 4.679, 0.209], [4.644, 10.258, 0.695], [6.82, 2.496, 3.224], [6.575, 6.118, 8.253], [5.452, 5.507, 5.87], [3.523, 6.092, 7.887], [3.571, 7.555, 5.412], [1.324, 8.867, 9.121], [9.873, 1.87, 9.086], [8.062, 0.466, 2.059], [1.585, 6.061, 10.114], [1.675, 10.252, 0.836], [0.126, 3.865, 6.929], [10.614, 6.113, 5.351], [9.088, 6.375, 9.002], [9.277, 8.893, 9.81], [8.033, 6.979, 0.864], [10.042, 10.445, 3.905], [7.767, 5.034, 3.037], [6.774, 1.571, 10.604], [4.934, 0.885, 3.699], [10.283, 1.664, 1.877], [2.801, 3.159, 7.802], [8.598, 8.247, 5.803], [4.722, 2.407, 1.661], [1.946, 3.003, 2.478], [9.862, 2.583, 4.532], [8.993, 7.559, 3.275], [6.83, 8.746, 8.027], [2.541, 4.988, 5.114], [2.806, 10.302, 5.824], [5.471, 7.039, 10.346], [1.602, 2.517, 10.574], [1.259, 8.684, 3.788]], "Ti": [[1.35, 1.409, 1.576], [6.803, 4.605, 7.245], [9.087, 1.245, 3.4], [6.261, 1.839, 4.968]], "Y": [[3.733, 1.187, 7.078], [8.48, 3.145, 10.302], [2.138, 8.185, 7.029], [9.014, 2.238, 6.718], [7.214, 6.717, 4.486], [6.426, 10.599, 9.213], [10.362, 10.299, 8.345], [5.207, 7.456, 7.159], [4.852, 2.957, 10.125], [8.692, 9.035, 1.481], [1.474, 4.589, 1.112], [4.418, 9.526, 4.459]]}}, "run_times": ["melt and quench on the learned potential PET-MAD-S 1.6 (with VASP's single points, to correct its pressure), 6 runs (96 to 104 atoms): 5,627 to 7,060 s each on 4 vCPUs (AMD EPYC).", "r²SCAN+rVV10 relaxation in VASP, 6 runs (96 to 104 atoms): 358 to 845 s each on 16 vCPUs (AMD EPYC, Intel Xeon).", "r²SCAN response to a field in VASP, 4 runs (96 to 104 atoms): 950 to 2,027 s each on 16 vCPUs (AMD EPYC, Intel Xeon).", "r²SCAN+rVV10 force constants in VASP, 4 runs (96 to 104 atoms): 537 to 945 s each on 16 vCPUs (AMD EPYC).", "r²SCAN+rVV10 elastic constants in VASP, 6 runs (96 to 104 atoms): 894 to 3,186 s each on 16 vCPUs (AMD EPYC, Intel Xeon).", "HSE06 levels in VASP, 4 runs (96 to 104 atoms): 209 to 421 s each on 16 vCPUs (AMD EPYC).", "r²SCAN optical spectrum in VASP, 4 runs (96 to 104 atoms): 659 to 1,047 s each on 16 vCPUs (AMD EPYC, Intel Xeon)."]}